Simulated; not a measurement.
{"formula": "Ba2AgAl4Ge3", "space_group": "P-4m2", "property": "relaxed structure and formation energy", "method": {"name": "r²SCAN", "program": "dft", "known_error": "On alloys and other crystals with few anions or none in our tests, it missed measured formation enthalpies by 0.05 eV per atom and volumes by 1.5% on average. Its competing phases and elements may have used any of our builds. Put on one zero, their energies agreed within 0.13 meV per atom in nine of ten, but about one magnetic run in fifty ended in another state."}, "notes": ["A learned potential took the relaxation's first steps, and DFT finished it. No distortion of lower symmetry was looked for, except any that an order of spins or orbitals brings, so the crystal may be unstable against one.", "The hull is built from a list of measured and predicted phases of these elements, in the same method. Most of those were relaxed by a learned potential and then loosely by DFT, which in a few left the potential's cell as it was.", "In our tests the cohesive energies of 22 transition metals missed by 0.4 eV per atom on average, and a compound carries its elements' errors in proportion.", "The states at the Fermi level are averaged over about 0.1 eV.", "A label such as Al1 counts that element's sites, in the structure's order.", "The formation energy is relative to bcc Ba, fcc Ag, fcc Al and diamond Ge.", "Our list of phases has no other structure of this formula, so none was compared."], "values": {"formation_energy_eV_per_atom": -0.346, "energy_above_hull_meV_per_atom": 108, "cohesive_energy_eV_per_atom": 3.64, "band_gap_eV": 0.0, "states_at_fermi_level_per_eV_per_atom": 0.29, "unenhanced_sommerfeld_coefficient_mJ_per_K2_per_mol_of_atoms": 0.68, "density_g_per_cm3": 5.13, "volume_Å3_per_atom": 22.93, "magnetic_order": "none", "dimensions_of_bonding": 3, "is_polar": false, "nearest_neighbours_Å": {"Ag–Al": 2.66, "Al–Ge": 2.66, "Ba–Ag": 3.5}, "neighbours": {"Ba": "2 Ag at 3.50 Å, 6 Ge (2 at 3.50 and 4 at 3.57 Å) and 8 Al at 3.55 Å [1 more Ge at 4.00 Å]", "Ag": "4 Al at 2.66 Å, 4 Ge at 3.29 Å and 4 Ba at 3.50 Å", "Al1 and Al2": "4 Ge at 2.67 Å, 4 Al at 3.29 Å and 4 Ba at 3.55 Å", "Al3": "2 Ag at 2.66 Å, 3 Ge (2 at 2.66 and 1 at 2.71 Å) and 4 Ba at 3.55 Å", "Ge1": "4 Al at 2.66 Å, 4 Ag at 3.29 Å and 4 Ba at 3.50 Å", "Ge2": "5 Al (4 at 2.67 and 1 at 2.71 Å) and 4 Ba at 3.57 Å [1 more Ba at 4.00 Å]"}, "lowest_mixture_of_other_formulas": [{"formula": "BaAl2Ge2", "space_group": "Pnma", "share_of_atoms": 0.7, "formation_energy_eV_per_atom": -0.495, "structure_is_from": "the Materials Project"}, {"formula": "Ba2Ag5Al5", "space_group": "Amm2", "share_of_atoms": 0.24, "formation_energy_eV_per_atom": -0.306, "structure_is_from": "the Materials Project"}, {"formula": "BaAlGe", "space_group": "P-6m2", "share_of_atoms": 0.06, "formation_energy_eV_per_atom": -0.572, "structure_is_from": "the Materials Project"}], "energy_above_that_mixture_meV_per_atom": 108}, "structure": {"cell": {"a": 4.65, "c": 10.602}, "sites": [["Ba", "2g", 0, 0.5, 0.2464], ["Ag", "1a", 0, 0, 0], ["Al", "1c", 0.5, 0.5, 0.5], ["Al", "1d", 0, 0, 0.5], ["Al", "2g", 0, 0.5, 0.8785], ["Ge", "1b", 0.5, 0.5, 0], ["Ge", "2g", 0, 0.5, 0.6233]], "relaxed_in": "r²SCAN", "before_relaxation": {"source": "a calculated one from the Alexandria database", "space_group": "P-4m2", "cell": {"a": 4.69, "c": 10.655}, "sites": [["Ba", "2g", 0, 0.5, 0.2474], ["Ag", "1a", 0, 0, 0], ["Al", "1c", 0.5, 0.5, 0.5], ["Al", "1d", 0, 0, 0.5], ["Al", "2g", 0, 0.5, 0.8797], ["Ge", "1b", 0.5, 0.5, 0], ["Ge", "2g", 0, 0.5, 0.6252]]}}, "notes_on_the_results": {"notes": ["No moments survive from a start with parallel spins."]}, "run_times": {"relaxation_and_ground_state": ["The learned potential PET-MAD, first guess at the structure, which DFT may not use (10 atoms): 17 s on 4 vCPUs (AMD EPYC).", "r²SCAN single point, 4 runs (10 atoms): from 10 s (144 k-points, light settings) to 20 s (384 k-points) on 4 vCPUs (AMD EPYC), summing to 61 s.", "r²SCAN relaxation (10 atoms, 192 k-points, 4 steps): 13 s on 16 vCPUs (AMD EPYC).", "r²SCAN single point with band energies (10 atoms, 196 k-points, bands at 121 k-points): 11 s on 16 vCPUs (AMD EPYC).", "Together these used 12 vCPU-minutes."]}}